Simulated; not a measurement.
{"formula": "Cs4Ni3F10", "space_group": "Cmce", "property": "Bader charges", "method": {"name": "r²SCAN+U (U = 2.4 eV on Ni), with Bader's analysis of the density", "program": "our DFT code", "known_error": "In our tests on over 100 crystals, our DFT code's and VASP's mean charges of an element differed by 0.01 e in the median, and by about 0.3 e at most, in perchlorates, where our DFT code's match a calculation with all the electrons."}, "notes": ["A Bader charge is not an oxidation state: in a salt it's usually smaller, and in an alloy it also counts how the atoms share the space.", "Our own script averages the atoms' charges, and gives any maximum of the density on a bond between two like atoms of a non-metal or metalloid to those atoms.", "The remaining notes are on the crystal's structure and ground state.", "In our tests on five chlorides and bromides, the gap in r²SCAN with a U was up to 1.5 eV too narrow. We have tested no fluoride, whose gap may be several eV too narrow.", "r²SCAN+U can choose the wrong magnetic order, or give one to a crystal that really has none."], "structure": {"cell": {"a": 6.146, "b": 14.472, "c": 13.717}, "sites": [["Cs", "8f", 0, 0.0467, 0.3609], ["Cs", "8f", 0, 0.2457, 0.1123], ["Ni", "4a", 0, 0, 0], ["Ni", "8f", 0, 0.1172, 0.8461], ["F", "8e", 0.25, 0.3883, 0.25], ["F", "8f", 0, 0.0264, 0.1437], ["F", "8f", 0, 0.2489, 0.3507], ["F", "16g", 0.2135, 0.0987, 0.9612]], "relaxed_in": "r²SCAN+U (U = 2.4 eV on Ni)", "starting_structure": "a measured one from the Crystallography Open Database"}, "values": {"mean_charges_e": {"Cs": 0.92, "Ni": 1.46, "F": -0.81}, "mean_basin_volumes_Å3": {"Cs": 33.4, "Ni": 8.8, "F": 14.4}}, "ground_state": {"method": "r²SCAN+U", "program": "our DFT code", "energy_above_hull_meV_per_atom": 0, "magnetic_order": "antiferromagnetic"}, "run_times": {"this_property": ["Our DFT code, r²SCAN+U single point with Bader charges (34 atoms, 80 k-points, spin-polarised): 2.6 min on 16 vCPUs (Intel Xeon)."]}}